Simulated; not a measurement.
{"step": "H2* → 2 H*", "face": "CoSi₂(110)", "about": "Part of a network of reactions for the thermal atomic layer deposition of CoSi2 on itself. The slab was cut from the crystal at rev-vdW-DF2's lattice (a = 5.349 Å), and is 7.6 Å thick, with its lowest 60% of atoms held and Co and Si outermost. In rev-vdW-DF2 its surface energy is 16% above that of the lowest face that was tried, (111), at chemical potentials midway between those of the film's equilibria with its two neighbouring solids. In rev-vdW-DF2's tests of this slab with Cl, CO and an adatom, a finer k-mesh than the energies' moved an energy of adsorption by up to 0.03 eV (1.8%), a wider cell (where the site was the same) by 0.02 eV (1.3%), and more held layers by 0.03 eV (1.8%), where the percentages are of those energies' mean size.", "method": "Plane-wave PAW DFT in our DFT code. rev-vdW-DF2 made the structures and vibrations, from starts that learned potentials proposed, and r²SCAN+rVV10, optB88-vdW and RPBE are single points on those structures. optB88-vdW is close kin to rev-vdW-DF2, so their agreement shows little, and RPBE has no dispersion, so it binds large fragments too weakly. A star marks what is adsorbed. Each fragment is alone in its cell on a clean face, where a film that grows is crowded and rough. Energies are electronic, with no zero-point energy unless they say so. The slab is Co30Si60, with its lowest 54 atoms held, in a cell of 1.21 nm² by 22.5 Å, with a dipole correction. Its k-mesh is 2×2 shifted for structures and 3×3 shifted for energies, which are extrapolated from a Gaussian smearing of 0.2 eV. Each energy had a search for lower electronic states. rev-vdW-DF2's also tested for a magnet, and the other methods have spin only where it found one. Wavenumbers are with the slab held still, so by the reduced mass the stretch of a bond to one of its atoms is too low, by up to about half where that atom is much the lighter. Reactants and products are each at their lowest found, and apart, from runs that aren't among those timed here. For a metal complex that any cycle doses, a whole silane, H2, O2, O3 and N2O, that is only among the forms in which it lands from the gas. Free molecules and solids were relaxed in rev-vdW-DF2 too, in cells and meshes of their own, and each method has one cutoff for them and the slab. Atoms count as bonded within 1.22 times the sum of their covalent radii plus 0.1 Å, and hollows of different stacking aren't told apart.", "search": "The learned potential PET-MAD began 18 scans and 40 guesses with the bonds half made, and refined the lowest, which it also tried at 24 other places. Another learned potential climbed from 32 copies of the lowest tops. DFT tried 2 of the lowest paths, and a lower one may exist. Moves between sites and conformers are taken to be faster than the step. One calculator jumped between all these structures, which is the likely cause of any warning on its trajectory's energy.", "known_errors": ["Against 15 barriers of small molecules on Ru, Rh, Ir and NiAl, derived from measurements (three are those of functionals that match molecular beams, one of them RPBE), the mean absolute error was 0.41 eV (46% of the mean size) in rev-vdW-DF2, 0.50 (55%) in r²SCAN+rVV10, 0.35 (39%) in optB88-vdW and 0.16 (18%) in RPBE. On average rev-vdW-DF2 put the 7 from the gas 0.56 eV (77%) too low, the 5 splittings on the surface 0.29 eV (31%) too low and the 3 recombinations 0.28 eV (22%) too high. In rev-vdW-DF2, 29 differences between them of over 0.2 eV (0.87 on average) were 58% off, and 86% had the right sign. So rev-vdW-DF2 missed our pass mark (0.2 eV and 25%, with differences under 50% off and 85% right in sign). RPBE met it. Trends between faces are barely tested. No measured case had a halogen, a precursor or a large ligand, or was on Mo or a silicide.", "A random 162 steps were searched again on PET-MAD alone, about three times as hard and from another seed. In rev-vdW-DF2 its top was over 0.1 eV lower (about 14% of a typical barrier) in 24, and that much higher in 11. Only 10 of the lower ones were converged saddles that lead to the products, and those were at most 0.5 eV lower.", "As a test of the program alone, VASP made r²SCAN+rVV10 single points on the same structures for 1099 steps of smaller fragments without spin. Its barriers differed from our DFT code's by a mean 0.004 eV (0.6% of their mean size), and by at most 0.03."], "outcome": "The top is a saddle that was converged on DFT's forces, with a negative curvature along its mode. DFT relaxations from its two sides gave the structures before and after it. Those could stop at 0.05 eV/Å, so either may be a shelf and no true minimum.", "top_above_the_reactants_eV": {"rev-vdW-DF2": 0.21, "r²SCAN+rVV10": 0.2, "optB88-vdW": 0.25, "RPBE": 0.24, "range": "0.05 eV, 22% of their mean size (0.05 eV without RPBE)"}, "top_above_the_free_molecule_eV": {"rev-vdW-DF2": -0.18, "r²SCAN+rVV10": -0.33, "optB88-vdW": -0.12, "RPBE": 0.02, "range": "0.35 eV, 215% of their mean size (0.21 eV without RPBE)", "signs": "too near zero to tell"}, "reaction_energy_eV": {"rev-vdW-DF2": -0.13, "r²SCAN+rVV10": -0.29, "optB88-vdW": -0.09, "RPBE": -0.07, "range": "0.22 eV, 152% of their mean size (0.20 eV without RPBE)", "signs": "agree"}, "rates": {"about": "By transition-state theory, at kT/h over the highest in free energy of the top and the two sides, with no tunnelling, diffusion or count of equivalent paths. Where two fragments meet, a constant is per site, and is to be multiplied by both coverages. The adsorbate's atoms vibrate harmonically on a rigid slab, with imaginary modes and those under 50 cm⁻¹ raised to that, which understates the entropy of what is loosely bound.", "°C": [200, 300, 400], "forward": {"rev-vdW-DF2_zero_point_change_to_the_top_eV": -0.1, "rev-vdW-DF2_prefactor_over_the_top_at_300_°C_per_s": "2.1e+13", "log10_rate_constant_per_s": {"rev-vdW-DF2": [12.0, 12.3, 12.5], "r²SCAN+rVV10": [12.2, 12.5, 12.7], "optB88-vdW": [11.7, 12.0, 12.3], "RPBE": [11.8, 12.1, 12.3], "range": [0.5, 0.5, 0.4], "range_without_RPBE": [0.5, 0.5, 0.4]}}, "backward": {"rev-vdW-DF2_zero_point_change_to_the_top_eV": -0.07, "rev-vdW-DF2_prefactor_over_the_top_at_300_°C_per_s": "5.4e+13", "log10_rate_constant_per_s": {"rev-vdW-DF2": [10.7, 11.4, 11.8], "r²SCAN+rVV10": [9.2, 10.1, 10.7], "optB88-vdW": [10.7, 11.4, 11.8], "RPBE": [11.1, 11.7, 12.1], "range": [1.9, 1.6, 1.4], "range_without_RPBE": [1.5, 1.3, 1.1]}}, "from_the_gas": {"about": "Of an ideal gas that is trapped at every collision, and then either leaves or takes this step, on 15 sites a nm².", "collisions_per_site_and_s_at_10_Pa": [57000.0, 52000.0, 48000.0], "log10_chance_per_collision": {"rev-vdW-DF2": [-0.1, -0.1, -0.2], "r²SCAN+rVV10": [0.0, 0.0, 0.0], "optB88-vdW": [-0.3, -0.3, -0.4], "RPBE": [-1.3, -1.2, -1.2], "range": [1.3, 1.2, 1.2], "range_without_RPBE": [0.3, 0.3, 0.4]}}}, "in_rev-vdW-DF2": {"apart": {"H2*": "H to 1 Co (×2)", "H*": "H to 1 Co and 1 Si"}, "along_the_path": {"before": {"eV_against_the_top_on_the_structures_mesh": -0.21, "parting_H1–H2_Å": 0.86, "bonded": "H to 1 Co (×2)"}, "top": {"eV_against_the_top_on_the_structures_mesh": 0.0, "parting_H1–H2_Å": 1.38, "bonded": "H to 1 Co (×2)"}, "after": {"eV_against_the_top_on_the_structures_mesh": -0.31, "parting_H1–H2_Å": 2.58, "bonded": "H to 1 Co and 1 Si (×2)"}}, "at_the_top": {"bonds_to_the_slab_Å": {"H1–Co(s)": [1.51], "H2–Co(s)": [1.51]}, "bader_charge_e": -0.19, "bader_charges_e": {"H1": -0.1, "H2": -0.1}, "work_function_eV": {"clean": 5.09, "with_it": 5.04}, "d_band_centre_of_the_bonded_atoms_when_clean_eV": -1.17, "largest_move_of_a_slab_atom_Å": 0.2, "wavenumbers_cm-1": "790i 99 395 410 1842 1956", "structure_Å": "H1 0.00 0.00 1.47; H2 1.35 -0.27 1.47; Co(s) 0.68 -0.14 0.13"}}, "run_times": ["a search for a fragment's poses with the learned potential PET-MAD (92 atoms): 335 s on 16 vCPUs (AMD EPYC).", "a search for a step's saddles with the learned potential PET-MAD (92 atoms): 1,689 s on 16 vCPUs (Intel Xeon).", "rev-vdW-DF2 search for a saddle and its ends in our DFT code, with the learned potential PET-MAD choosing the steps, 2 runs (92 atoms): 330 to 360 s each on 16 vCPUs (AMD EPYC, Intel Xeon).", "rev-vdW-DF2 relaxation of a slab in our DFT code (90 atoms): 25 s on 16 vCPUs (AMD EPYC).", "rev-vdW-DF2 single point on a slab in our DFT code, with a search for lower electronic states, 3 runs (90 to 92 atoms): 28 to 242 s each on 16 vCPUs (AMD EPYC).", "r²SCAN+rVV10 single point on a slab in our DFT code, with a search for lower electronic states, 2 runs (90 to 92 atoms): 234 to 395 s each on 16 vCPUs (Intel Xeon).", "optB88-vdW single point on a slab in our DFT code, with a search for lower electronic states, 2 runs (90 to 92 atoms): 46 to 75 s each on 16 vCPUs (Intel Xeon).", "RPBE single point on a slab in our DFT code, with a search for lower electronic states, 2 runs (90 to 92 atoms): 46 to 50 s each on 16 vCPUs (AMD EPYC, Intel Xeon).", "searches for saddles and their ends with a learned potential, and not DFT (92 atoms): 17 s on one shared H100.", "rev-vdW-DF2 force constants of an adsorbate by finite differences in our DFT code (92 atoms): 159 s on 16 vCPUs (AMD EPYC)."]}